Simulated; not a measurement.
{"formula": "CaPbSn2Cl8", "space_group": "P-1", "property": "band gap", "method": {"name": "HSE06, without phonons or spin–orbit coupling, but for the values that name the coupling", "program": "dft", "known_error": "In our tests on ten halides of Tl or Pb, HSE06 without spin–orbit coupling missed the measured gap by 0.3 eV on average, either way."}, "notes": ["HSE06's band edges were sought on its k-mesh, at points where the ground state's bands lie at or near their edges, and where its own levels pointed to a narrower gap. So a place that symmetry doesn't fix is usually taken from those bands, and is only rough.", "The change that spin–orbit coupling makes to the gap is from HSE06 made self-consistent with it.", "In our tests on five halides of Tl or Pb, HSE06's gap with the coupling was 0.4 to 1.0 eV narrower than the measured one.", "Coordinates of k are in the reciprocal axes of the conventional cell."], "values": {"band_gap_eV": 4.06, "gap_type": "indirect", "valence_top_at": "zone-boundary point k = (0, 0.5, 0.5)", "conduction_bottom_at": "near k = (0.22, −0.31, 0.01)", "least_direct_gap_eV": 4.18, "least_direct_gap_at": "zone-boundary point k = (0, 0.5, 0.5)", "band_gap_with_spin_orbit_eV": 3.58, "gap_type_with_spin_orbit": "direct, or nearly so", "least_direct_gap_with_spin_orbit_eV": 3.58}, "structure": {"cell": {"a": 5.962, "b": 6.676, "c": 8.828, "alpha": 89.32, "beta": 90.2, "gamma": 89.88}, "sites": [["Ca", "1a", 0, 0, 0], ["Pb", "1b", 0, 0, 0.5], ["Sn", "2i", 0.5282, 0.4966, 0.7549], ["Cl", "2i", 0.2076, 0.8092, 0.7636], ["Cl", "2i", 0.2721, 0.8878, 0.2402], ["Cl", "2i", 0.2559, 0.3353, 0.9548], ["Cl", "2i", 0.2605, 0.3534, 0.5464]], "relaxed_in": "r²SCAN+rVV10", "starting_structure": "a calculated one from the Alexandria database"}, "ground_state": {"method": "r²SCAN+rVV10", "program": "dft", "energy_above_hull_meV_per_atom": 51, "band_gap_eV": 3.51, "band_gap_with_spin_orbit_eV": 3.0, "magnetic_order": "none"}, "run_times": {"this_property": ["HSE06 single point with band energies, 2 runs (12 atoms): 21 s (18 k-points, bands at 10 k-points) and 27 s (12 k-points, bands at 3 k-points) on 16 vCPUs (Intel Xeon).", "HSE06+SOC single point with band energies (12 atoms, 12 k-points, bands at 3 k-points): 78 s on 16 vCPUs (Intel Xeon).", "Together these used 34 vCPU-minutes."]}}